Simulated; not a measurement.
{"formula": "Cu2TeSeS2", "space_group": "Cmc2_1", "property": "effective masses", "method": {"name": "r²SCAN without spin–orbit coupling or phonons, as the bare bands' conductivity masses, averaged over each edge's carriers at 300 K", "program": "The DFT code and BoltzTraP2 26.3.1"}, "notes": ["A carrier's mass is the harmonic mean over directions.", "The distance to the next band is the least at one k-point, among the states within 0.1 eV of the edge.", "Spin–orbit coupling on its heavy atoms can change the masses markedly.", "Coordinates of k are in the reciprocal axes of the conventional cell.", "The remaining notes are on the crystal's structure and ground state.", "r²SCAN puts Cu's and Ag's filled d levels too high, so such a compound's gap is typically 0.6 to 1.1 eV too narrow, and can close."], "caution": "Some of these results are doubtful; see the notes after them.", "values": {"electron_mass_mₑ": 0.83, "electron_masses_by_direction_mₑ": {"along a": 0.33, "along c": 3.2, "along b": 3.9}, "electron_density_of_states_mass_mₑ": 3.5, "effective_density_of_conduction_states_at_300_K_per_cm3": 1.6e+20, "conduction_bottom_at": "near k = (0, 0.71, 0)", "distance_to_the_next_conduction_band_eV": 0.02, "hole_mass_mₑ": 0.91, "hole_masses_by_direction_mₑ": {"along c": 0.57, "along b": 0.99, "along a": 1.8}, "hole_density_of_states_mass_mₑ": 1.0, "effective_density_of_valence_states_at_300_K_per_cm3": 2.6e+19, "valence_top_at": "Γ", "distance_to_the_next_valence_band_eV": 0.01}, "structure": {"cell": {"a": 11.221, "b": 7.651, "c": 6.178}, "sites": [["Cu", "8b", 0.1862, 0.1432, 0], ["Te", "4a", 0, 0.2818, 0.4634], ["Se", "4a", 0, 0.2629, 0.8753], ["S", "8b", 0.1913, 0.1382, 0.3706]], "relaxed_in": "r²SCAN", "starting_structure": "a calculated one from the Alexandria database"}, "ground_state": {"method": "r²SCAN", "program": "dft", "energy_above_hull_meV_per_atom": 77, "magnetic_order": "none"}, "notes_on_the_results": {"notes": ["HSE06 puts the conduction bottom near k = (1, 0, 0.38), so the electrons' masses may differ from these.", "The gap of these bands, 0.30 eV, is well under HSE06's with spin–orbit coupling, 0.86, so their edges may be other states than the real ones, or have other shapes."], "on_the_method": {"known_error": "These bands' gap is far from HSE06's, which our tests don't cover, and a light band's mass can then be off by a factor of two or more."}}, "run_times": {"this_property": ["r²SCAN single point with band energies, 2 runs (12 atoms, 105 k-points): 17 s (bands at 1 k-point) and 33 s (bands at 45 k-points) on 4 vCPUs (AMD EPYC).", "r²SCAN single point with band energies, 5 runs (12 atoms, 105 k-points): from 20 s (bands at 143 k-points) to 53 s (bands at 320 k-points) on 16 vCPUs (AMD EPYC), summing to 3.1 min.", "BoltzTraP2, band interpolation and Boltzmann transport (12 atoms, 6 bands, 658 irreducible k-points): 14 s on 4 vCPUs (Intel Xeon).", "Together these used 55 vCPU-minutes."]}}